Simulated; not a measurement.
{"formula": "YTiZn2", "space_group": "P4/mmm", "property": "magnetic ordering temperature, exchange couplings and magnons", "method": {"name": "r²SCAN linear response, with a classical Monte Carlo", "program": "The DFT code and UppASD 6.0.2"}, "notes": ["The spins are turned slightly, with all the electrons free to relax, and the energy is mapped on E = −Σ J e·e over pairs of unit vectors, so a positive J favours parallel spins.", "The Curie–Weiss temperature is much rougher than an ordering temperature, and can have the wrong sign where couplings compete.", "A coupling's neighbours are the number of such pairs that an atom of its first site has, on average.", "The remaining notes are on the crystal's structure and ground state.", "r²SCAN can give a metal moments that are too large, or that the real one lacks, and can choose the wrong order."], "caution": "Some of these results are doubtful; see the notes after them.", "structure": {"cell": {"a": 3.37, "c": 6.618}, "sites": [["Y", "1a", 0, 0, 0], ["Ti", "1b", 0, 0, 0.5], ["Zn", "2h", 0.5, 0.5, 0.2917]], "relaxed_in": "r²SCAN", "starting_structure": "a calculated one from the Alexandria database"}, "values": {"neel_temperature_K": 107, "mean_field_temperature_K": 153, "curie_weiss_temperature_K": -76, "model_keeps_the_order": true, "magnon_bandwidth_meV": 141, "fastest_magnon_speed_km_per_s": 46, "slowest_magnon_speed_km_per_s": 36, "mean_spins_with_what_they_induce_μB": {"Ti": 1.06}, "chief_couplings": [{"pair": "Ti–Ti", "distance_Å": 3.37, "neighbours": 2, "spins": "opposed", "J_meV": -11.5}, {"pair": "Ti–Ti", "distance_Å": 3.37, "neighbours": 2, "spins": "parallel", "J_meV": -0.2}, {"pair": "Ti–Ti", "distance_Å": 4.77, "neighbours": 4, "spins": "opposed", "J_meV": -7.4}, {"pair": "Ti–Ti", "distance_Å": 6.62, "neighbours": 2, "spins": "parallel", "J_meV": 5.7}, {"pair": "Ti–Ti", "distance_Å": 7.43, "neighbours": 4, "spins": "opposed", "J_meV": 0.7}, {"pair": "Ti–Ti", "distance_Å": 7.43, "neighbours": 4, "spins": "parallel", "J_meV": 0.2}, {"pair": "Ti–Ti", "distance_Å": 7.53, "neighbours": 8, "spins": "half opposed", "J_meV": 0.7}, {"pair": "Ti–Ti", "distance_Å": 8.16, "neighbours": 8, "spins": "opposed", "J_meV": 0.9}, {"pair": "Ti–Ti", "distance_Å": 13.24, "neighbours": 2, "spins": "parallel", "J_meV": 1.2}]}, "ground_state": {"method": "r²SCAN", "program": "dft", "energy_above_hull_meV_per_atom": 78, "magnetic_order": "antiferromagnetic"}, "notes_on_the_results": {"notes": ["In this calculation it is a metal. The moment on Y (0.19 μB) counts as induced, and not as a spin. Induced moments are by Hirshfeld's partitioning.", "All of one atom's couplings add up to: Ti +59.1 meV. In such a sum each counts as positive where it favours this order. The model fades them out between 12 and 24 Å, and each sum is of the faded ones, though the chief couplings are given whole. Pairs that the crystal's symmetry relates have different couplings in this order, which no Heisenberg model on a rigid lattice would give. One cause may be that the order strains the cell, so that the pairs' lengths differ from those listed by up to 0.02 Å. The couplings are therefore averaged for all but the magnons, and then add up to: Ti +39.7 meV. In the model, parallel spins lie 30 meV per spin above this order, with the structure held.", "In the model this order is stable against every small turn, so no spiral, canting or other order lies lower.", "Moments this small change their size as they turn, which the model leaves out, so the temperatures may be wrong by a factor of two or more. Couplings that oppose this order cancel 46% of those that favour it. The Monte Carlo's figure is sensitive to errors in that share.", "The magnons are from linear spin-wave theory without anisotropy. The higher magnons would be broadened by the electrons' spin flips. The model holds these small moments at a fixed size, so its magnons may be far off.", "The response is on a k-mesh of 576 points, with a smearing of 0.1 eV.", "A metal's distant couplings converge slowly. In our test on 142 metals of up to 16 atoms, by the force theorem, a k-mesh 1.5 times as fine, with the couplings faded out by 36 Å, changed the mean-field temperature by a median 1%. It changed those stiffnesses and magnon speeds that we would give as values by a median 3%, and one in ten by over 14%, and it reversed the order's stability against small turns in 9 of the metals.", "The remaining notes are on the crystal's structure and ground state.", "In its magnetic order, a distortion strains the crystal by up to 0.5%, which is averaged out in the structure that is given."]}, "run_times": {"this_property": ["r²SCAN single point (8 atoms, 108 k-points, spin-polarised, light settings): 11 s on 4 vCPUs (Intel Xeon).", "r²SCAN single point with exchange couplings (8 atoms, 576 k-points, spin-polarised): 8.1 min on 8 vCPUs (Intel Xeon).", "UppASD, classical Heisenberg Monte Carlo temperature scan with the model's ground state and spin waves (2 spins and 762 couplings per cell, supercells of some thousands of spins): 6.3 min on 2 vCPUs (AMD EPYC).", "Together these used 78 vCPU-minutes."]}}